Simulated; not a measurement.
{"formula": "RaSr2Mn2Si4O14", "space_group": "C2", "property": "refractive index and optical absorption", "method": {"name": "r²SCAN+U by independent particles, moved to HSE06's gap, without excitons, local fields, phonons or spin–orbit coupling", "program": "dft", "known_error": "We have no test on magnets, and in our tests on 54 other crystals with direct gaps over 1.2 eV, it missed the refractive index measured below the gap by 3% on average."}, "notes": ["In a magnet one shift for all transitions is crude, and those within an ion's own shell, which colour many such crystals, are missing.", "The onsets share the error of HSE06's gap. In our tests on 44 magnetic insulators of 3d metals, HSE06 missed the measured gap, mostly an edge of absorption, by 0.7 eV on average, and was usually too wide.", "Coordinates of k are in the reciprocal axes of the conventional cell.", "The remaining notes are on the crystal's structure and ground state.", "Nearly all the compounds of Ra from which the hull is built are copies of like elements' compounds, so a missing competing phase is likelier than usual.", "In our tests on oxides, the gap in r²SCAN with a U missed measured ones by 0.5 eV on average, and was about as often too wide as too narrow.", "r²SCAN+U can choose the wrong magnetic order, or give one to a crystal that really has none."], "caution": "Some of these results are doubtful; see the notes after them.", "values": {"refractive_index_at_long_wavelengths": 1.76, "electronic_permittivity": 3.1, "refractive_index_at_589_nm": 1.79, "refractive_index_at_589_nm_by_polarisation": {"nearly perpendicular to the bc plane": 1.76, "along b": 1.77, "at 5° from c": 1.84}, "birefringence_at_long_wavelengths": 0.066, "birefringence_at_589_nm": 0.078, "abbe_number": 38, "onset_of_direct_absorption_at_1_per_μm_eV": 3.57, "onset_above_band_gap_eV": 0.06, "onset_of_direct_absorption_at_10_per_μm_eV": 4.59, "direct_absorption_at_589_nm_per_μm": 0, "efficiency_of_an_ideal_solar_cell_0.5_μm_thick_by_direct_absorption_percent": 0.5}, "structure": {"cell": {"a": 14.767, "b": 7.817, "c": 5.181, "beta": 93.19}, "sites": [["Ra", "2a", 0, -0.0007, 0], ["Sr", "4c", 0.2032, 0.3218, 0.9811], ["Mn", "2a", 0, 0.5256, 0], ["Mn", "2b", 0, 0.3348, 0.5], ["Si", "4c", 0.1312, 0.6492, 0.4616], ["Si", "4c", 0.1756, 0.0272, 0.5116], ["O", "4c", 0.0593, 0.35, 0.1927], ["O", "4c", 0.0631, 0.6985, 0.2202], ["O", "4c", 0.0987, 0.1452, 0.6274], ["O", "4c", 0.0986, 0.5116, 0.6685], ["O", "4c", 0.1621, 0.8279, 0.6192], ["O", "4c", 0.1872, 0.0319, 0.2078], ["O", "4c", 0.2268, 0.5836, 0.3306]], "relaxed_in": "r²SCAN+U (U = 1.7 eV on Mn)", "starting_structure": "a guess, made by putting other elements into another crystal's structure, with its cell estimated from like compounds, by learned potentials and a fit to DFT's volumes"}, "ground_state": {"method": "r²SCAN+U", "program": "dft", "energy_above_hull_meV_per_atom": 0, "magnetic_order": "ferromagnetic", "kind_of_order_is_decided_in_this_method": false}, "notes_on_the_results": {"notes": ["Every transition is moved up by 1.49 eV, which makes the least direct gap 3.55 eV, as in HSE06. The band gap in HSE06 is 3.52 eV, and without phonons nothing is absorbed between the two.", "The transition across r²SCAN+U's least direct gap, at the zone-boundary point k = (0, 0, 0.5), is weak: its Kane energy 2|p|²/m is 0.04 eV, as a mean over polarisations. No transition at that point up to 3.0 eV higher has a mean Kane energy of 1 eV.", "Some polarisation reaches 1 per μm at 3.55 eV, but from 4.00 to 4.18 eV none does, and only at 4.27 eV do they all. The first polarisation lies along c and the last along b, 90° apart. In between, the strongest absorption falls back to 0.32 per μm, at 3.74 eV.", "Up to 11 eV, the mean ε₂, smoothed by 0.1 eV, has peaks of 1.0 at 4.8 eV, 1.1 at 5.7 eV and 1.5 at 6.2 eV.", "A weaker band lies below the main absorption, and the onset at 1 per μm may be either's.", "The remaining notes are on the crystal's structure and ground state.", "The magnetic order is undecided, since the lowest states are too close to rank with confidence."]}, "run_times": {"this_property": ["HSE06 single point with band energies (23 atoms, 30 k-points, bands at 5 k-points, spin-polarised): 84 s on 32 vCPUs (Intel Xeon).", "r²SCAN+U single point with independent-particle optics, 2 runs (23 atoms, 240 k-points, spin-polarised): 3.1 min (1 k-point for the optics, 58 empty bands) and 56 min (91 empty bands, k·p interpolation between the k-points) on 16 vCPUs (Intel Xeon).", "Together these used 17 vCPU-hours."]}}